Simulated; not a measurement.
{"series": "Core levels of the products of the adsorption of the monoaminosilanes on bare Mo(110)", "what_changes": "the amino group", "about": "These values are gathered from the members' own records, and the series may have further members that aren't given here. A pair of members is compared in the methods that have both. The methods disagree on it if two put it in opposite orders, each by more than any stated margin, and it's otherwise too close to tell if one is within that margin. Signs are counted likewise. A percentage is null where the mean size is within the margin. Agreement between methods doesn't show that they're right.", "quantities": [{"quantity": "Si 2p3/2 binding energy from the Fermi level, in eV", "methods_and_checks": ["Plane-wave PAW DFT in VASP 6.6.1, as the difference of total energies with and without a core hole, corrected on a surface for the hole's periodic images. Each functional takes the same structure, which r²SCAN+rVV10 in our DFT code relaxed, mostly from a learned potential's proposal. Each element's binding energies are tied to one measured line, so the functionals' agreement on their size shows little, and it's their changes between members that test them. The runs have a frozen core, and on our test molecules r²SCAN's 2p shifts of Al, Si, P and S were on average 6 to 7% larger than all-electron PySCF's, by up to 0.6 eV, and some metals' were off by as large a share or more. A small shift whose initial- and final-state parts nearly cancel can be off by a larger one. A member with unlike atoms of an element gives the sort that its note names. Unless the quantity names an element, that atom can be of another element from one member to the next, as the one that binds comes first. Outside metals each face has its own zero, its vacuum level, so a change of binding energy between faces includes that of their potentials, and spectra wouldn't show it as it stands. Members can differ in their site and coverage, and their own records have the known errors."], "members": [{"member": "SiH3(NMe2)", "note": "2p3/2 of Si in C2H6NSi, bonded to N, and to 3 Mo of the surface; its sort is unchecked against measurements", "r²SCAN": 99.08, "RPBE": 99.16, "PBEsol": 99.27}, {"member": "SiH3(NEt2)", "note": "2p3/2 of Si in C4H11NSi, bonded to 2 H and N, and to 3 Mo of the surface; its sort is unchecked against measurements", "r²SCAN": 100.09, "RPBE": 100.11, "PBEsol": 100.14}, {"member": "SiH3(NiPr2)", "note": "2p3/2 of Si in C6H16NSi, bonded to 2 H and N, and to 3 Mo of the surface; its sort is unchecked against measurements", "r²SCAN": 99.93, "RPBE": 99.97, "PBEsol": 100.01}, {"member": "SiH3(NSi2H6)", "note": "2p3/2 of Si in H7NSi3, bonded to 2 H and N, and to 2 Mo of the surface; its own record has a doubt; its sort is unchecked against measurements", "r²SCAN": 100.07, "RPBE": 100.1, "PBEsol": 100.12}], "agreement": {"margin": 0.1, "all methods": {"on_each_member's_sign": {"agree": 4, "disagree": 0}, "on_each_pair's_order": {"agree": 5, "disagree": 0, "too_close_to_tell": 1}}, "RPBE against r²SCAN": {"on_each_member's_sign": {"agree": 4, "disagree": 0}, "on_each_pair's_order": {"agree": 5, "disagree": 0, "too_close_to_tell": 1}, "mean_difference": 0.0425, "mean_absolute_difference_as_percent_of_the_mean_size": 0.0, "mean_absolute_difference_in_changes_between_members_as_percent_of_their_mean_size": 6.0}, "PBEsol against r²SCAN": {"on_each_member's_sign": {"agree": 4, "disagree": 0}, "on_each_pair's_order": {"agree": 5, "disagree": 0, "too_close_to_tell": 1}, "mean_difference": 0.0925, "mean_absolute_difference_as_percent_of_the_mean_size": 0.1, "mean_absolute_difference_in_changes_between_members_as_percent_of_their_mean_size": 14.2}}}, {"quantity": "shift of the named atom's line from the free molecule's, in eV", "methods_and_checks": ["Plane-wave PAW DFT in VASP 6.6.1, as the difference of total energies with and without a core hole, corrected on a surface for the hole's periodic images. Each functional takes the same structure, which r²SCAN+rVV10 in our DFT code relaxed, mostly from a learned potential's proposal. Each element's binding energies are tied to one measured line, so the functionals' agreement on their size shows little, and it's their changes between members that test them. The runs have a frozen core, and on our test molecules r²SCAN's 2p shifts of Al, Si, P and S were on average 6 to 7% larger than all-electron PySCF's, by up to 0.6 eV, and some metals' were off by as large a share or more. A small shift whose initial- and final-state parts nearly cancel can be off by a larger one. A member with unlike atoms of an element gives the sort that its note names. Unless the quantity names an element, that atom can be of another element from one member to the next, as the one that binds comes first. Outside metals each face has its own zero, its vacuum level, so a change of binding energy between faces includes that of their potentials, and spectra wouldn't show it as it stands. Members can differ in their site and coverage, and their own records have the known errors."], "members": [{"member": "SiH3(NMe2)", "note": "2p3/2 of Si in C2H6NSi, bonded to N, and to 3 Mo of the surface; counted from free SiH3(NMe2)'s Si bonded to 3 H and N; its sort is unchecked against measurements", "r²SCAN": -2.99, "RPBE": -3.06, "PBEsol": -2.67}, {"member": "SiH3(NEt2)", "note": "2p3/2 of Si in C4H11NSi, bonded to 2 H and N, and to 3 Mo of the surface; counted from free SiH3(NEt2)'s Si bonded to 3 H and N; its sort is unchecked against measurements", "r²SCAN": -1.82, "RPBE": -1.93, "PBEsol": -1.64}, {"member": "SiH3(NiPr2)", "note": "2p3/2 of Si in C6H16NSi, bonded to 2 H and N, and to 3 Mo of the surface; counted from free SiH3(NiPr2)'s Si bonded to 3 H and N; its sort is unchecked against measurements", "r²SCAN": -1.85, "RPBE": -1.93, "PBEsol": -1.63}, {"member": "SiH3(NSi2H6)", "note": "2p3/2 of Si in H7NSi3, bonded to 2 H and N, and to 2 Mo of the surface; counted from free SiH3(NSi2H6)'s Si bonded to 3 H and N; its own record has a doubt; its sort is unchecked against measurements", "r²SCAN": -2.45, "RPBE": -2.54, "PBEsol": -2.25}], "agreement": {"margin": 0.1, "all methods": {"on_each_member's_sign": {"agree": 4, "disagree": 0}, "on_each_pair's_order": {"agree": 5, "disagree": 0, "too_close_to_tell": 1}}, "RPBE against r²SCAN": {"on_each_member's_sign": {"agree": 4, "disagree": 0}, "on_each_pair's_order": {"agree": 5, "disagree": 0, "too_close_to_tell": 1}, "mean_difference": -0.0875, "mean_absolute_difference_as_percent_of_the_mean_size": 3.8, "mean_absolute_difference_in_changes_between_members_as_percent_of_their_mean_size": 3.2}, "PBEsol against r²SCAN": {"on_each_member's_sign": {"agree": 4, "disagree": 0}, "on_each_pair's_order": {"agree": 5, "disagree": 0, "too_close_to_tell": 1}, "mean_difference": 0.23, "mean_absolute_difference_as_percent_of_the_mean_size": 10.1, "mean_absolute_difference_in_changes_between_members_as_percent_of_their_mean_size": 10.7}}}, {"quantity": "N 1s binding energy from the Fermi level, in eV", "methods_and_checks": ["Plane-wave PAW DFT in VASP 6.6.1, as the difference of total energies with and without a core hole, corrected on a surface for the hole's periodic images. Each functional takes the same structure, which r²SCAN+rVV10 in our DFT code relaxed, mostly from a learned potential's proposal. Each element's binding energies are tied to one measured line, so the functionals' agreement on their size shows little, and it's their changes between members that test them. The runs have a frozen core, and on our test molecules r²SCAN's 2p shifts of Al, Si, P and S were on average 6 to 7% larger than all-electron PySCF's, by up to 0.6 eV, and some metals' were off by as large a share or more. A small shift whose initial- and final-state parts nearly cancel can be off by a larger one. A member with unlike atoms of an element gives the sort that its note names. Unless the quantity names an element, that atom can be of another element from one member to the next, as the one that binds comes first. Outside metals each face has its own zero, its vacuum level, so a change of binding energy between faces includes that of their potentials, and spectra wouldn't show it as it stands. Members can differ in their site and coverage, and their own records have the known errors."], "members": [{"member": "SiH3(NMe2)", "note": "1s of N in C2H6NSi, bonded to 2 C and Si; its sort is unchecked against measurements", "r²SCAN": 398.34, "RPBE": 398.38, "PBEsol": 398.48}, {"member": "SiH3(NEt2)", "note": "1s of N in C4H11NSi, bonded to 2 C and Si, and to Mo of the surface; its sort is unchecked against measurements", "r²SCAN": 399.01, "RPBE": 399.03, "PBEsol": 399.18}, {"member": "SiH3(NiPr2)", "note": "1s of N in C6H16NSi, bonded to 2 C and Si; its sort is unchecked against measurements", "r²SCAN": 397.94, "RPBE": 398.0, "PBEsol": 398.12}, {"member": "SiH3(NSi2H6)", "note": "1s of N in H7NSi3, bonded to 3 Si, and to Mo of the surface; its own record has a doubt; its sort is unchecked against measurements", "r²SCAN": 397.26, "RPBE": 397.3, "PBEsol": 397.47}], "agreement": {"margin": 0.1, "all methods": {"on_each_member's_sign": {"agree": 4, "disagree": 0}, "on_each_pair's_order": {"agree": 6, "disagree": 0}}, "RPBE against r²SCAN": {"on_each_member's_sign": {"agree": 4, "disagree": 0}, "on_each_pair's_order": {"agree": 6, "disagree": 0}, "mean_difference": 0.04, "mean_absolute_difference_as_percent_of_the_mean_size": 0.0, "mean_absolute_difference_in_changes_between_members_as_percent_of_their_mean_size": 2.1}, "PBEsol against r²SCAN": {"on_each_member's_sign": {"agree": 4, "disagree": 0}, "on_each_pair's_order": {"agree": 6, "disagree": 0}, "mean_difference": 0.175, "mean_absolute_difference_as_percent_of_the_mean_size": 0.0, "mean_absolute_difference_in_changes_between_members_as_percent_of_their_mean_size": 3.9}}}, {"quantity": "C 1s binding energy from the Fermi level, in eV", "methods_and_checks": ["Plane-wave PAW DFT in VASP 6.6.1, as the difference of total energies with and without a core hole, corrected on a surface for the hole's periodic images. Each functional takes the same structure, which r²SCAN+rVV10 in our DFT code relaxed, mostly from a learned potential's proposal. Each element's binding energies are tied to one measured line, so the functionals' agreement on their size shows little, and it's their changes between members that test them. The runs have a frozen core, and on our test molecules r²SCAN's 2p shifts of Al, Si, P and S were on average 6 to 7% larger than all-electron PySCF's, by up to 0.6 eV, and some metals' were off by as large a share or more. A small shift whose initial- and final-state parts nearly cancel can be off by a larger one. A member with unlike atoms of an element gives the sort that its note names. Unless the quantity names an element, that atom can be of another element from one member to the next, as the one that binds comes first. Outside metals each face has its own zero, its vacuum level, so a change of binding energy between faces includes that of their potentials, and spectra wouldn't show it as it stands. Members can differ in their site and coverage, and their own records have the known errors."], "members": [{"member": "SiH3(NMe2)", "note": "1s of C in C2H6NSi, bonded to 3 H and N; its own record has a doubt; its sort is unchecked against measurements. With a hole in every cell the work function is under 2 eV, so the species probably draws too many electrons.", "r²SCAN": 285.81, "RPBE": 285.82, "PBEsol": 285.74}, {"member": "SiH3(NEt2)", "note": "1s of C in C4H11NSi, bonded to 2 H and C, and to 3 Mo of the surface; its sort is unchecked against measurements", "r²SCAN": 284.49, "RPBE": 284.54, "PBEsol": 284.64}, {"member": "SiH3(NiPr2)", "note": "1s of C in C6H16NSi, bonded to H, N and 2 C; its own record has a doubt; its sort is unchecked against measurements. With a hole in every cell the work function is under 2 eV, so the species probably draws too many electrons.", "r²SCAN": 286.0, "RPBE": 286.04, "PBEsol": 286.04}], "agreement": {"margin": 0.1, "all methods": {"on_each_member's_sign": {"agree": 3, "disagree": 0}, "on_each_pair's_order": {"agree": 3, "disagree": 0}}, "RPBE against r²SCAN": {"on_each_member's_sign": {"agree": 3, "disagree": 0}, "on_each_pair's_order": {"agree": 3, "disagree": 0}, "mean_difference": 0.0333, "mean_absolute_difference_as_percent_of_the_mean_size": 0.0, "mean_absolute_difference_in_changes_between_members_as_percent_of_their_mean_size": 2.6}, "PBEsol against r²SCAN": {"on_each_member's_sign": {"agree": 3, "disagree": 0}, "on_each_pair's_order": {"agree": 3, "disagree": 0}, "mean_difference": 0.04, "mean_absolute_difference_as_percent_of_the_mean_size": 0.0, "mean_absolute_difference_in_changes_between_members_as_percent_of_their_mean_size": 14.6}}}, {"quantity": "shift from the substrate's own line, of a surface atom that the species has changed, in eV", "methods_and_checks": ["Plane-wave PAW DFT in VASP 6.6.1, as the difference of total energies with and without a core hole, corrected on a surface for the hole's periodic images. Each functional takes the same structure, which r²SCAN+rVV10 in our DFT code relaxed, mostly from a learned potential's proposal. Each element's binding energies are tied to one measured line, so the functionals' agreement on their size shows little, and it's their changes between members that test them. The runs have a frozen core, and on our test molecules r²SCAN's 2p shifts of Al, Si, P and S were on average 6 to 7% larger than all-electron PySCF's, by up to 0.6 eV, and some metals' were off by as large a share or more. A small shift whose initial- and final-state parts nearly cancel can be off by a larger one. A member with unlike atoms of an element gives the sort that its note names. Unless the quantity names an element, that atom can be of another element from one member to the next, as the one that binds comes first. Outside metals each face has its own zero, its vacuum level, so a change of binding energy between faces includes that of their potentials, and spectra wouldn't show it as it stands. Members can differ in their site and coverage, and their own records have the known errors."], "members": [{"member": "SiH3(NMe2)", "note": "3d5/2 of surface Mo bonded to H and 10 Mo, and to Si of the species; its sort is unchecked against measurements", "r²SCAN": -0.24, "RPBE": -0.25, "PBEsol": -0.26}, {"member": "SiH3(NEt2)", "note": "3d5/2 of surface Mo bonded to 10 Mo, and to N and Si of the species; its sort is unchecked against measurements", "r²SCAN": -0.01, "RPBE": -0.03, "PBEsol": -0.03}, {"member": "SiH3(NiPr2)", "note": "3d5/2 of surface Mo bonded to H and 10 Mo, and to Si of the species; its sort is unchecked against measurements", "r²SCAN": -0.24, "RPBE": -0.25, "PBEsol": -0.25}, {"member": "SiH3(NSi2H6)", "note": "3d5/2 of surface Mo bonded to 10 Mo, and to N of the species; its own record has a doubt; its sort is unchecked against measurements", "r²SCAN": -0.11, "RPBE": -0.12, "PBEsol": -0.12}], "agreement": {"margin": 0.1, "all methods": {"on_each_member's_sign": {"agree": 3, "disagree": 0, "too_close_to_tell": 1}, "on_each_pair's_order": {"agree": 4, "disagree": 0, "too_close_to_tell": 2}}, "RPBE against r²SCAN": {"on_each_member's_sign": {"agree": 3, "disagree": 0, "too_close_to_tell": 1}, "on_each_pair's_order": {"agree": 4, "disagree": 0, "too_close_to_tell": 2}, "mean_difference": -0.0125, "mean_absolute_difference_as_percent_of_the_mean_size": 8.3, "mean_absolute_difference_in_changes_between_members_as_percent_of_their_mean_size": 3.7}, "PBEsol against r²SCAN": {"on_each_member's_sign": {"agree": 3, "disagree": 0, "too_close_to_tell": 1}, "on_each_pair's_order": {"agree": 4, "disagree": 0, "too_close_to_tell": 2}, "mean_difference": -0.015, "mean_absolute_difference_as_percent_of_the_mean_size": 10.0, "mean_absolute_difference_in_changes_between_members_as_percent_of_their_mean_size": 4.9}}}]}